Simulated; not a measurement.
{"formula": "LiLa2CrO6", "space_group": "P-1", "property": "Bader charges", "method": {"name": "r²SCAN+U (U = 1 eV on Cr), with Bader's analysis of the density", "program": "our DFT code", "known_error": "In our tests on over 100 crystals, our DFT code's and VASP's mean charges of an element differed by 0.01 e in the median, and by about 0.3 e at most, in perchlorates, where our DFT code's match a calculation with all the electrons."}, "notes": ["Sites are numbered by element in the order of the structure's list, and are given only where an element's atoms differ by 0.05 e or more.", "A Bader charge is not an oxidation state: in a salt it's usually smaller, and in an alloy it also counts how the atoms share the space.", "Our own script averages the atoms' charges, and gives any maximum of the density on a bond between two like atoms of a non-metal or metalloid to those atoms.", "The remaining notes are on the crystal's structure and ground state.", "r²SCAN+U can choose the wrong magnetic order, or give one to a crystal that really has none."], "caution": "The crystal's structure or ground state is in some doubt; see the notes after the results.", "values": {"mean_charges_e": {"Li": 0.9, "La": 2.16, "Cr": 2.07, "O": -1.21}, "charges_of_unlike_sites_e": {"O1": -1.23, "O2": -1.14, "O3": -1.35, "O4": -1.35, "O5": -1.06, "O6": -1.16}, "mean_basin_volumes_Å3": {"Li": 3.0, "La": 18.7, "Cr": 7.5, "O": 15.2}}, "structure": {"cell": {"a": 5.785, "b": 5.797, "c": 8.545, "alpha": 101.21, "beta": 97.86, "gamma": 92.23}, "sites": [["Li", "2i", 0.167, 0.1644, 0.4992], ["La", "2i", 0.0354, 0.2964, 0.1504], ["La", "2i", 0.4733, 0.2062, 0.8507], ["Cr", "2i", 0.3207, 0.7071, 0.5585], ["O", "2i", 0.142, 0.9257, 0.6329], ["O", "2i", 0.2442, 0.477, 0.6421], ["O", "2i", 0.2481, 0.4944, 0.9959], ["O", "2i", 0.25, 0.9952, 0.0013], ["O", "2i", 0.2668, 0.6669, 0.3585], ["O", "2i", 0.4048, 0.1757, 0.3555]], "relaxed_in": "r²SCAN+U (U = 1 eV on Cr)", "starting_structure": "a guess, made by putting other elements into another crystal's structure, and relaxing or resizing it with learned potentials"}, "ground_state": {"method": "r²SCAN+U", "program": "our DFT code", "energy_above_hull_meV_per_atom": 0, "magnetic_order": "ferromagnetic", "kind_of_order_is_decided_in_this_method": false}, "notes_on_the_results": {"notes": ["The remaining notes are on the crystal's structure and ground state.", "The magnetic order is undecided, since the lowest states are too close to rank with confidence.", "The gap depends on the order: in r²SCAN+U and on the same k-points, another state, with opposed spins and no net moment, has a gap that is 0.11 eV wider.", "In our tests on oxides of tetravalent or pentavalent Cr, so narrow a gap in r²SCAN with a U was typically a quarter of HSE06's. So it may be several times too narrow, though the only one that we could set against measurement was too wide."]}, "run_times": {"this_property": ["Our DFT code, r²SCAN+U single point with Bader charges (20 atoms, 192 k-points, spin-polarised): 38 s on 16 vCPUs (AMD EPYC)."]}}